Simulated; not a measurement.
{"material": "amorphous Ge₁₃Se₅₀Te₃₇", "nominal_atomic_percent": {"Ge": 13.0, "Se": 50.0, "Te": 37.0}, "how_its_cells_were_made": "A learned potential (a NEP) cooled 6 melts of about 100 atoms (starting temperature 1200 K) at 0.7 K/ps, under 0.3 GPa, and another, PET-MAD, annealed them. VASP, in r²SCAN+rVV10 without spin, then relaxed each glass's atoms and volume at 0 K. The melts were cooled under a load, which was chosen to bring six trial glasses near their measured densities. So fast a quench leaves more disorder than a real glass has, and the composition may really crystallise or unmix.", "cell": "Number 1 of 6. One cell's values scatter about the glass's.", "atoms_in_the_cell": {"Ge": 13, "Se": 50, "Te": 37}, "structure": {"method": "A learned potential's quench, last relaxed in r²SCAN+rVV10 by our DFT code.", "cubic_cell_side_angstrom": 14.837, "positions_angstrom": {"Ge": [[13.38, 0.99, 7.14], [2.79, 13.28, 10.82], [4.89, 8.77, 12.23], [11.82, 11.08, 5.67], [6.27, 12.23, 12.56], [6.23, 13.95, 9.47], [10.57, 6.4, 10.13], [8.33, 0.25, 11.98], [11.52, 8.82, 12.39], [2.29, 9.58, 10.71], [3.33, 7.59, 2.04], [6.2, 1.48, 2.05], [13.32, 10.81, 14.45]], "Se": [[12.26, 5.91, 2.52], [10.1, 8.49, 9.07], [12.86, 5.84, 9.49], [8.55, 11.55, 4.15], [13.74, 8.79, 13.26], [7.43, 14.39, 7.48], [2.37, 5.37, 7.4], [3.69, 3.73, 12.42], [5.11, 3.53, 2.77], [0.22, 3.06, 14.19], [12.03, 10.12, 1.49], [6.21, 0.89, 11.01], [4.55, 9.69, 10.04], [2.87, 13.95, 5.77], [8.24, 2.05, 1.04], [12.03, 9.4, 10.17], [6.82, 0.07, 3.88], [11.21, 0.46, 1.05], [0.72, 7.98, 9.88], [0.43, 2.49, 6.96], [10.32, 9.66, 4.44], [3.23, 6.04, 0.24], [8.88, 4.87, 9.49], [6.45, 10.07, 13.57], [10.21, 10.52, 13.45], [12.37, 0.75, 5.01], [14.5, 13.91, 7.91], [5.35, 7.08, 3.13], [9.17, 0.34, 4.13], [10.78, 12.56, 7.23], [0.57, 11.87, 0.01], [7.69, 13.67, 13.84], [1.61, 7.21, 3.64], [2.59, 8.82, 12.93], [13.04, 9.47, 6.9], [3.4, 9.81, 1.1], [3.93, 12.8, 12.84], [13.97, 9.81, 2.8], [7.23, 12.0, 10.4], [4.88, 5.81, 9.68], [10.96, 6.21, 6.15], [4.02, 13.39, 8.81], [9.86, 13.85, 10.61], [4.84, 0.17, 0.61], [11.78, 1.99, 8.67], [13.4, 12.26, 4.37], [11.89, 12.19, 13.16], [10.18, 13.75, 2.52], [1.1, 11.63, 10.45], [10.46, 6.7, 12.5]], "Te": [[13.7, 0.38, 1.6], [8.79, 7.99, 1.96], [14.78, 7.47, 1.74], [3.29, 10.14, 6.96], [12.49, 7.79, 4.83], [3.72, 1.39, 4.77], [13.6, 4.05, 11.1], [9.59, 2.46, 12.48], [11.82, 0.63, 10.85], [7.15, 2.11, 7.33], [0.42, 5.25, 13.08], [4.52, 7.79, 6.16], [12.78, 4.5, 6.52], [0.68, 11.0, 5.57], [7.75, 6.81, 8.12], [5.62, 11.62, 6.21], [4.43, 2.37, 7.38], [6.86, 5.33, 5.93], [1.3, 0.64, 10.8], [2.64, 0.55, 1.87], [8.67, 3.9, 4.43], [4.68, 11.02, 2.94], [12.68, 12.35, 8.87], [0.96, 2.67, 4.45], [6.55, 6.83, 0.85], [14.58, 14.14, 14.06], [2.51, 1.71, 13.1], [2.57, 4.61, 9.86], [2.08, 12.6, 3.75], [6.91, 9.2, 5.71], [12.73, 3.21, 4.0], [1.0, 7.62, 7.41], [9.82, 5.14, 2.17], [5.94, 6.38, 11.9], [7.33, 3.35, 13.87], [2.89, 3.57, 1.42], [7.56, 10.75, 1.92]]}}, "density": {"method": "The volume that VASP's r²SCAN+rVV10 gave after the learned potential's quench.", "known_error": "It was about 4% under the measured density in 32 chalcogenide glasses and films.", "g_per_cm3": 4.89}, "thermal_conductivity": {"method": "Calculated by the harmonic theory of Allen and Feldman, in r²SCAN+rVV10 without spin, by our plane-wave PAW DFT code. That relaxed the cell's atoms again at its volume, to 0.003 eV/Å, and found its force constants by perturbation theory, at 300 eV and Γ. They were interpolated to 4×4×4 wavevectors, with the long-ranged forces of the Born charges. A mode's diffusivity sums its couplings to the others by the heat flux, and we gave that sum's delta function a Gaussian's standard deviation of 0.32 meV, which is four spacings of the lower half of the modes. The modes have Bose–Einstein statistics, and the structure is frozen at every temperature. Anharmonicity, the long free paths of sound waves, any electrons' heat and a film's interfaces are left out.", "known_error": "It usually reads low, and it failed its check on changes. For about 35 chalcogenide glasses and films at room temperature, it gave a median of about 0.75 of the measured value, and 0.6 to 1.15 for eight in ten. Most bulk selenides read about 0.7, as did Ge₂Sb₂Te₅, the best-measured film, while one laboratory's films and two Te-rich glasses mostly read high. It followed the changes among bulk Ge–Ga–Se glasses, but among like tellurides it did worse than assuming none. Other temperatures are unchecked, and many such glasses soften or crystallise below 600 K.", "at_300_k_w_per_m_k": 0.125, "along_x_y_and_z_at_300_k_w_per_m_k": [0.132, 0.134, 0.111], "by_temperature_w_per_m_k": {"100 K": 0.118, "150 K": 0.122, "200 K": 0.124, "250 K": 0.125, "300 K": 0.125, "400 K": 0.126, "500 K": 0.126, "600 K": 0.126}, "notes_on_the_results": {"cautions": ["It had an imaginary mode of 0.9 cm⁻¹ at Γ, and was pushed along that and relaxed again."]}}, "dielectric_response": {"method": "Perturbation theory in r²SCAN+rVV10 by our DFT code, on one shifted k-point, with the ions' part from the harmonic modes at Γ. One soft mode can dominate that part in a cell.", "known_error": "These weren't checked against measurements, and defect levels in a quenched cell's gap can inflate them. In 99 chalcogenide cells the electronic constant was a median 6% above that of a method in VASP, and the static one 9%. In this cell, the program warned that the k-points may be too few for this response.", "electronic_dielectric_constant": 11.1, "static_dielectric_constant": 20.9, "mean_born_charges_e": {"Ge": 2.52, "Se": -1.02, "Te": 0.49}}, "run_times": ["r²SCAN+rVV10 relaxation, perturbation theory with a field and Allen–Feldman sums in our DFT code (100 atoms): 5,345 s on 16 vCPUs (AMD EPYC)."]}